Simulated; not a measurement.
{"molecule": "V(O)H2", "what": "The cross section and rate for the ionisation of dihydridooxovanadium by electrons, with its polarisability, in the gas", "formula": "H2OV", "about": "Each species is calculated as one molecule in vacuum, in its lowest form found. Molecules are chosen to fill series, and some have never been made.", "series": ["The ions of M(O)H2, in the gas", "The ions of V(O)X2, in the gas", "The ions of V(O)Hₙ, in the gas"], "method": {"structure": "The lowest form found of the neutral, a doublet, from starts that the learned potential OrbMol-v2 proposed. It was relaxed in ωB97X-D3(BJ), in PySCF.", "cross_section": "The binary-encounter-Bethe (BEB) model of Kim and Rudd (Phys. Rev. A 50, 3954), a formula with no fitted constant, on the binding and kinetic energies of Hartree–Fock orbitals from PySCF 2.15.1. Those are in def2-TZVP. The level with the largest share (74%) of the orbital that ωB97X-D3(BJ)'s ion lacks is moved to ωB97M-V's vertical ionisation energy, as is any that lies above that, and the others keep Hartree–Fock's energies, which are often too deep. The rates depend strongly on those levels, so they're rougher than the peak. It's the total over all the ions that a collision gives, but leaves out excitation followed by autoionisation. Orbitals of like energies are listed together. Atoms beyond Ne have that basis uncontracted, and SBKJC core potentials, after Huo and Kim (Chem. Phys. Lett. 319, 576). Ionisation from those cores is left out.", "on_G₀W₀'s_levels": "The same sum, on ωB97X-D3(BJ)'s orbitals in that basis, with their binding energies from PySCF's G₀W₀ (density-fitted, by analytic continuation), and with no level moved. Each estimates a band of the photoelectron spectrum, without spin–orbit coupling, though beyond about 20 eV a real band often breaks up into satellites. Levels that DFT puts deeper than 40 eV only keep DFT's energies, and are marked so. A level's make-up is Löwdin's, in the free atoms' orbitals. Each spin has levels of its own, which only roughly stand for the ion's multiplets.", "dipole_and_polarisability": "ωB97M-V without its VV10 term, in PySCF, with all electrons in x2c-TZVPPall and diffuse functions. The polarisability is the electronic part alone, from the dipole in small static fields."}, "checks_against_measurements": ["On 1 measured peak cross section of a transition metal's compound, BEB on Hartree–Fock's levels is off by 0.30 Å² (2.0%), but that is too few to judge. BEB on G₀W₀'s levels is off by 9.7%.", "The rates, and the cross sections away from the peak, aren't checked.", "On 23 measured first photoelectron bands of transition metals' compounds (mostly closed shells), G₀W₀ is off by a mean of 0.25 eV (2.6%) and at most 0.7 eV, which passes the limit of 5% that was set beforehand. Their deeper levels aren't checked.", "On 16 measured polarisabilities (of hydrides, halides, three metallocenes and OsO4), ωB97M-V is off by a mean of 0.31 Å³ (3.6%), which passes the limit of 6% that was set beforehand, as do its trends. It had no case like this one, so this counts as unchecked."], "doubts": ["Some of these results are doubtful; see the notes after them."], "vertical_ionisation_energy_eV": {"ωB97M-V": 9.52, "PBE0-D3(BJ)": 9.54, "r²SCAN-D4": 9.33, "B2GP-PLYP-D3(BJ)": 8.97, "CCSD(T)": 9.12}, "Hartree–Fock_orbitals_[binding_eV,kinetic_eV,electrons]": [[11.6, 24.3, 1], [11.7, 39.1, 1], [11.8, 28.0, 1], [12.6, 18.3, 1], [13.5, 64.0, 1], [13.8, 65.3, 1], [14.4, 85.0, 1], [15.1, 63.0, 2], [15.8, 77.3, 1], [15.9, 127.0, 1, "moved to the ionisation energy"], [32.5, 84.8, 1], [34.6, 88.5, 1], [55.5, 75.0, 2], [57.8, 72.6, 1], [60.2, 74.7, 3], [89.2, 41.1, 1], [92.5, 41.2, 1], [560.0, 794.6, 2]], "BEB_cross_section_Å²": {"10 eV": 0.0123, "12 eV": 0.109, "15 eV": 0.801, "20 eV": 2.21, "30 eV": 4.01, "50 eV": 5.42, "70 eV": 5.78, "100 eV": 5.76, "200 eV": 4.82, "500 eV": 2.99, "1000 eV": 1.86}, "its_peak": {"eV": 82, "Å²": 5.82}, "BEB_rate_coefficient_for_Maxwellian_electrons_m³_per_s": {"kT = 2 eV": {"value": 1.2e-16, "with_the_methods'_highest_and_lowest_ionisation_energies": [1.1e-16, 1.3e-16]}, "kT = 3 eV": {"value": 1.1e-15, "with_the_methods'_highest_and_lowest_ionisation_energies": [1.1e-15, 1.1e-15]}, "kT = 5 eV": {"value": 7.5e-15, "with_the_methods'_highest_and_lowest_ionisation_energies": [7.5e-15, 7.8e-15]}, "kT = 10 eV": {"value": 4e-14, "with_the_methods'_highest_and_lowest_ionisation_energies": [4e-14, 4.1e-14]}}, "on_G₀W₀'s_levels": {"G₀W₀_levels_[binding_eV,kinetic_eV,electrons,make-up]": [[9.8, 94.0, 1, "66% V 3d"], [10.9, 39.5, 1, "64% H 1s, 29% V 3d"], [11.0, 44.0, 1, "58% H 1s, 31% V 3d"], [11.5, 20.8, 1, "63% H 1s, 22% V 4s"], [11.6, 48.4, 1, "47% H 1s, 31% V 3d"], [13.2, 68.1, 4, "72% O 2p, 26% V 3d"], [13.3, 84.8, 2, "66% O 2p, 26% V 3d"], [28.4, 88.4, 2, "84% O 2s"], [48.7, 74.1, 2, "99% V 3p", "DFT's"], [50.5, 73.4, 4, "97% V 3p", "DFT's"], [77.4, 40.6, 2, "97% V 3s", "DFT's"], [523.6, 793.8, 2, "100% O 1s", "DFT's"]], "BEB_cross_section_Å²": {"10 eV": 0.00588, "12 eV": 0.207, "15 eV": 1.08, "20 eV": 2.56, "30 eV": 4.39, "50 eV": 5.87, "70 eV": 6.31, "100 eV": 6.31, "200 eV": 5.3, "500 eV": 3.29, "1000 eV": 2.04}, "its_peak": {"eV": 84, "Å²": 6.36}, "BEB_rate_coefficient_for_Maxwellian_electrons_m³_per_s": {"kT = 2 eV": 1.5e-16, "kT = 3 eV": 1.3e-15, "kT = 5 eV": 8.9e-15, "kT = 10 eV": 4.5e-14}, "agreement": "Its first level, at 9.81 eV, is 3% above ωB97M-V's vertical ionisation energy. Its peak is 9% above that on Hartree–Fock's levels, and its rate at kT = 3 eV is 25% above theirs."}, "in_ωB97M-V": {"dipole_moment_D": 3.98, "mean_polarisability_Å³": 6.19}, "atoms_in_ωB97X-D3(BJ)_Å": "V 0.000 0.000 0.000; O -0.098 1.207 -0.960; H -0.855 0.385 1.356; H 1.568 -0.105 0.498", "notes_on_the_results": {"doubts": ["ωB97M-V is 0.40 eV from CCSD(T) for the vertical ionisation energy, so the main value is unsure."]}, "run_times": ["ωB97X-D3(BJ) relaxations of a neutral species, with its vibrations, and its single points in four functionals and with spin–orbit coupling, and its ions at that structure, its Hartree–Fock orbitals and its dipole in small fields, in PySCF (4 atoms): 189 s on 4 vCPUs (AMD EPYC).", "ωB97X-D3(BJ) single points of a neutral and its cation, with the neutral's Hartree–Fock orbitals and G0W0 levels, in PySCF (4 atoms): 21 s on 4 vCPUs (AMD EPYC)."]}